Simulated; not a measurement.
{"material": "amorphous SiO₂/largely crystalline HfO₂ with an oxide layer of 50% Sc and 50% V", "family": "dipole layers between amorphous silica and largely crystalline hafnia", "design": {"dopant": "Sc", "codopant": "V", "share": 50}, "added_cations_1e14_per_cm2": {"Sc": 3.63, "V": 3.63}, "method": "Learned potentials made this structure. NEP89 quenched the two films, and PET-MAD relaxed them, and then, with every mass set to 25 u, melted the middle of the stack at 5000 K, held it at 3200 K for 4.5 ps, cooled it to 1400 K in 9 ps and then to 100 K, and relaxed it. r²SCAN at 500 eV (PAW, Γ point, dipole correction) then relaxed it for up to 12 steps, towards 0.12 eV/Å. Atoms tagged 0 stayed where the potentials put them, and those tagged 2 moved as one body. The undoped stacks' and crystalline oxides' values were calculated beforehand in the DFT code, with the same PAW files. A threshold shift is the vacuum step of a blank, which is the same stack with a layer of HfO₂, less this stack's.", "check_against_measurements": "This method missed its check: for six elements, differences between mean shifts were 0.32 V off, where 0.25 was allowed and predicting no change gives 0.44. That supports a large change's direction, and not its size. The other quantities are unchecked. Measured with Sc alone, in other stacks: −0.05 V for a whole film of its oxide, with fixed charge taken out (Adachi et al., ECS Transactions 11(4), 157, 2007). No measured shift was compared for V.", "limits": "There is no silicon channel, gate metal or fixed charge, and the layer was put at the interface by hand. The potentials have no explicit long-range electrostatics. PET-MAD's energies favour large dipoles more than r²SCAN's do, so it probably exaggerates differences between layers. The slab's free faces can set its gap. The melt's height is fixed by an assumed volume for each oxide, which the added thickness mostly repeats.", "note": "This is one small glass. Its step scatters from glass to glass by 0.6 to 1.2 V, depending on the layer, so only the mean of many is a prediction. A state's shares are as the DFT code divides it among the atoms, and another division would give other shares.", "zero_of_the_shifts": "The blank only adds HfO₂ to HfO₂, which should shift nothing, yet its vacuum step lies 0.26 ± 0.05 V from that of the stack with no layer, for an unknown cause. So the zero of these shifts is unsure by about that much, and those from the blank were mostly more negative than the measured ones. This layer's mean shift is negative from the blank and positive from the stack with no layer, so the calculation doesn't show which way it moves a threshold.", "threshold_shift_of_all_cells_V": {"mean": -0.174, "standard_error": 0.071, "cells": 126, "mean_from_the_stack_with_no_layer": 0.092}, "r2SCAN": {"vacuum_step_hafnia_less_silica_eV": -1.132, "slab_gap_eV": 1.966, "highest_filled_state_shares": {"Si": 0.0, "O": 0.95, "Hf": 0.04, "V": 0.0, "Sc": 0.01}, "lowest_empty_state_shares": {"Si": 0.0, "O": 0.27, "Hf": 0.03, "V": 0.7, "Sc": 0.0}, "threshold_shift_V": -0.781, "largest_force_left_eV_per_angstrom": 0.089, "dopants": {"Sc": {"effective_coordination_number": 4.2, "oxygen_bond_angstrom": 2.04, "share_of_its_oxygens_on_Si": 0.31, "share_of_its_oxygens_on_Hf": 0.46}, "V": {"effective_coordination_number": 4.21, "oxygen_bond_angstrom": 1.757, "share_of_its_oxygens_on_Si": 0.06, "share_of_its_oxygens_on_Hf": 0.78}}, "Si_O_Si_bridges": 46, "oxygens_on_one_Si": 4, "O_O_bonds": 0}, "structure_from_the_learned_potentials": {"cell_angstrom": [10.5, 10.5, 29.0], "elements": "Si Si O O O O Si Si O Si Si Si O O Si O O O O O Si Si Si O Si Si O O Si Si O Si O O O O O Si Si O O O O O O O O O O O Si O Si O O O Si O O O Si O O O O O O O O Si Si O O O O O O O O Hf Hf O Hf Hf O O Hf O O Hf Hf O O O Hf O O O O O O O Hf O O Hf Hf Hf Hf O O Hf Hf O O O Hf Hf O O O O O O Hf O O Hf Hf O O O O Hf O O Hf O O O Hf O Hf O O O O V O O O O O O O O V V O Sc O O Sc V Sc Sc O O", "tags": "010100010111011111010101011000001110111100011011101101011010000110011010122222112222222112211212121211111112222112212221112122121212211111221111111111111111111111111111", "positions_angstrom": [[0.085, 1.847, 6.146], [1.102, 8.239, 9.232], [5.733, 1.923, 8.808], [1.184, 0.701, 12.327], [9.48, 2.924, 5.514], [9.494, 8.159, 6.086], [8.336, 3.964, 6.141], [1.198, 9.576, 12.078], [6.788, 7.422, 5.856], [2.22, 1.682, 11.576], [6.845, 1.89, 10.058], [3.711, 8.48, 13.01], [6.843, 3.628, 5.567], [4.243, 5.27, 10.893], [4.64, 6.835, 10.913], [3.548, 3.244, 9.676], [5.972, 6.844, 11.795], [0.606, 4.717, 17.702], [8.656, 5.58, 6.037], [8.149, 7.661, 12.838], [0.212, 9.227, 6.437], [0.397, 3.756, 10.733], [4.4, 2.756, 8.413], [8.088, 2.642, 13.495], [8.275, 7.118, 6.517], [8.776, 7.396, 9.625], [1.609, 4.841, 10.824], [4.267, 8.167, 5.074], [3.259, 9.254, 5.824], [3.869, 7.798, 8.193], [1.657, 8.867, 5.713], [5.261, 3.991, 5.828], [4.869, 1.472, 13.577], [8.191, 6.203, 10.572], [10.317, 8.871, 12.393], [4.216, 2.88, 5.203], [3.463, 7.545, 11.719], [4.932, 0.602, 12.199], [7.503, 6.434, 12.035], [1.194, 2.341, 10.502], [1.594, 2.156, 5.596], [10.28, 0.24, 5.95], [2.362, 7.375, 8.621], [4.808, 7.652, 9.52], [1.52, 9.176, 10.506], [8.092, 7.309, 8.138], [8.34, 1.641, 9.378], [3.56, 0.826, 11.28], [7.235, 3.226, 10.962], [3.715, 9.208, 7.395], [8.225, 3.591, 12.207], [8.461, 8.774, 10.465], [5.203, 6.975, 5.753], [7.692, 5.026, 12.849], [8.313, 3.641, 7.722], [8.219, 10.368, 12.707], [8.728, 9.007, 12.095], [0.012, 2.103, 7.747], [10.393, 7.21, 9.564], [4.516, 6.73, 7.193], [3.172, 1.799, 5.874], [5.078, 5.465, 5.128], [3.427, 1.845, 7.484], [9.834, 3.732, 11.945], [9.987, 3.94, 9.45], [3.462, 0.288, 5.317], [4.916, 3.97, 7.44], [4.9, 9.542, 12.68], [6.157, 0.889, 11.149], [9.313, 2.744, 8.615], [3.094, 4.177, 10.918], [0.502, 9.185, 8.055], [2.902, 1.034, 18.241], [4.326, 4.274, 22.113], [1.849, 2.518, 23.871], [4.658, 6.023, 23.925], [9.908, 2.516, 23.925], [1.85, 6.021, 23.871], [5.667, 4.289, 18.176], [7.113, 8.076, 16.462], [3.215, 9.52, 22.398], [7.098, 9.522, 23.869], [5.803, 7.769, 23.499], [0.552, 4.266, 23.5], [4.326, 0.771, 22.114], [1.798, 7.771, 21.912], [0.551, 7.767, 23.499], [8.249, 6.068, 19.964], [5.646, 9.472, 19.778], [0.554, 0.766, 23.501], [8.466, 9.519, 22.398], [6.427, 6.578, 15.162], [2.962, 5.992, 20.247], [9.578, 0.768, 22.113], [4.389, 2.6, 18.354], [7.048, 7.767, 21.912], [2.596, 9.78, 16.463], [1.849, 9.518, 23.871], [7.541, 9.833, 15.528], [7.1, 6.022, 23.872], [5.678, 2.496, 19.973], [2.788, 9.591, 20.138], [6.902, 4.256, 19.784], [10.28, 2.252, 17.198], [2.848, 2.509, 20.277], [1.221, 0.67, 16.384], [9.53, 5.948, 18.304], [3.215, 6.023, 22.398], [5.801, 0.769, 23.5], [4.657, 9.519, 23.925], [7.096, 2.518, 23.87], [4.39, 5.964, 18.574], [1.655, 7.696, 19.81], [9.909, 6.017, 23.923], [1.798, 4.27, 21.915], [8.54, 6.547, 16.752], [8.465, 2.516, 22.399], [8.466, 6.018, 22.398], [4.655, 2.523, 23.926], [8.231, 9.558, 20.33], [0.307, 2.546, 19.668], [3.159, 7.724, 18.409], [9.576, 4.265, 22.114], [5.593, 0.851, 18.071], [3.216, 2.522, 22.398], [7.048, 0.769, 21.913], [4.593, 2.345, 16.265], [5.8, 4.271, 23.501], [3.927, 9.585, 17.934], [7.046, 4.271, 21.915], [8.182, 2.546, 20.302], [1.798, 0.772, 21.913], [9.577, 7.768, 22.111], [6.82, 7.839, 19.766], [0.486, 5.956, 19.915], [0.222, 9.428, 20.343], [6.791, 0.719, 19.786], [8.134, 8.629, 18.22], [4.327, 7.771, 22.111], [9.908, 9.517, 23.924], [1.663, 0.794, 19.836], [7.506, 2.058, 15.837], [1.659, 4.294, 19.726], [5.952, 7.27, 18.012], [2.904, 3.104, 12.225], [0.016, 7.906, 18.424], [2.279, 9.162, 13.2], [9.678, 9.423, 18.955], [5.705, 6.005, 20.149], [3.116, 4.245, 18.354], [1.885, 2.471, 15.578], [1.794, 5.006, 15.215], [10.401, 0.252, 15.095], [8.485, 0.855, 18.519], [4.025, 7.526, 14.254], [8.513, 3.983, 18.291], [9.344, 2.412, 18.591], [0.86, 3.99, 16.015], [0.397, 0.029, 18.223], [5.988, 0.724, 16.077], [9.825, 4.072, 15.277], [4.76, 4.593, 14.214], [3.776, 2.883, 14.578], [4.794, 6.132, 14.987], [7.858, 3.803, 15.147], [8.611, 0.687, 14.471], [5.309, 9.291, 16.55], [4.143, 5.964, 16.485]]}, "structure_after_r2SCAN": {"cell_angstrom": [10.5, 10.5, 29.0], "elements": "Si Si O O O O Si Si O Si Si Si O O Si O O O O O Si Si Si O Si Si O O Si Si O Si O O O O O Si Si O O O O O O O O O O O Si O Si O O O Si O O O Si O O O O O O O O Si Si O O O O O O O O Hf Hf O Hf Hf O O Hf O O Hf Hf O O O Hf O O O O O O O Hf O O Hf Hf Hf Hf O O Hf Hf O O O Hf Hf O O O O O O Hf O O Hf Hf O O O O Hf O O Hf O O O Hf O Hf O O O O V O O O O O O O O V V O Sc O O Sc V Sc Sc O O", "tags": "010100010111011111010101011000001110111100011011101101011010000110011010122222112222222112211212121211111112222112212221112122121212211111221111111111111111111111111111", "positions_angstrom": [[0.085, 1.847, 6.146], [1.106, 8.235, 9.221], [5.733, 1.923, 8.808], [1.226, 0.69, 12.305], [9.48, 2.924, 5.514], [9.494, 8.159, 6.086], [8.336, 3.964, 6.141], [1.216, 9.566, 12.059], [6.788, 7.422, 5.856], [2.238, 1.67, 11.528], [6.853, 1.907, 10.038], [3.738, 8.472, 12.952], [6.843, 3.628, 5.567], [4.256, 5.264, 10.81], [4.656, 6.824, 10.876], [3.528, 3.225, 9.663], [5.978, 6.826, 11.772], [0.672, 4.761, 17.412], [8.656, 5.58, 6.037], [8.138, 7.704, 12.806], [0.212, 9.227, 6.437], [0.402, 3.751, 10.711], [4.4, 2.756, 8.413], [8.027, 2.65, 13.408], [8.275, 7.118, 6.517], [8.803, 7.389, 9.604], [1.617, 4.83, 10.82], [4.267, 8.167, 5.074], [3.259, 9.254, 5.824], [3.869, 7.798, 8.193], [1.657, 8.867, 5.713], [5.261, 3.991, 5.828], [4.894, 1.429, 13.537], [8.214, 6.21, 10.562], [10.345, 8.843, 12.379], [4.216, 2.88, 5.203], [3.47, 7.507, 11.689], [4.952, 0.59, 12.141], [7.518, 6.456, 12.013], [1.185, 2.328, 10.485], [1.594, 2.156, 5.596], [10.28, 0.24, 5.95], [2.362, 7.375, 8.621], [4.826, 7.675, 9.506], [1.531, 9.177, 10.486], [8.092, 7.309, 8.138], [8.352, 1.642, 9.381], [3.588, 0.837, 11.222], [7.217, 3.277, 10.898], [3.715, 9.208, 7.395], [8.212, 3.614, 12.148], [8.508, 8.774, 10.424], [5.203, 6.975, 5.753], [7.72, 5.048, 12.816], [8.313, 3.641, 7.722], [8.291, 10.422, 12.584], [8.767, 9.024, 12.047], [0.012, 2.103, 7.747], [10.414, 7.184, 9.54], [4.516, 6.73, 7.193], [3.172, 1.799, 5.874], [5.078, 5.465, 5.128], [3.427, 1.845, 7.484], [9.825, 3.719, 11.908], [10.004, 3.95, 9.424], [3.462, 0.288, 5.317], [4.916, 3.97, 7.44], [4.921, 9.522, 12.576], [6.191, 0.903, 11.13], [9.313, 2.744, 8.615], [3.104, 4.18, 10.894], [0.502, 9.185, 8.055], [2.928, 1.068, 18.001], [4.392, 4.304, 21.879], [1.915, 2.548, 23.636], [4.724, 6.054, 23.69], [9.974, 2.546, 23.691], [1.915, 6.051, 23.637], [5.724, 4.314, 17.973], [7.158, 8.108, 16.242], [3.281, 9.55, 22.163], [7.164, 9.552, 23.635], [5.869, 7.8, 23.265], [0.617, 4.296, 23.266], [4.391, 0.802, 21.88], [1.864, 7.801, 21.678], [0.616, 7.797, 23.265], [8.313, 6.099, 19.716], [5.723, 9.49, 19.574], [0.62, 0.797, 23.266], [8.532, 9.549, 22.163], [6.498, 6.459, 15.053], [3.016, 6.037, 20.025], [9.644, 0.798, 21.878], [4.438, 2.617, 18.165], [7.114, 7.797, 21.678], [2.682, 9.814, 16.2], [1.915, 9.549, 23.636], [7.553, 9.878, 15.316], [7.166, 6.052, 23.638], [5.76, 2.515, 19.761], [2.849, 9.621, 19.891], [6.97, 4.284, 19.552], [10.322, 2.279, 16.969], [2.919, 2.52, 20.05], [1.289, 0.688, 16.176], [9.61, 5.972, 18.064], [3.28, 6.053, 22.164], [5.866, 0.8, 23.266], [4.723, 9.55, 23.69], [7.162, 2.549, 23.635], [4.44, 5.99, 18.371], [1.701, 7.734, 19.577], [9.974, 6.047, 23.688], [1.864, 4.3, 21.68], [8.627, 6.624, 16.539], [8.531, 2.547, 22.164], [8.531, 6.048, 22.163], [4.721, 2.553, 23.692], [8.295, 9.556, 20.1], [0.382, 2.585, 19.422], [3.193, 7.747, 18.169], [9.642, 4.296, 21.88], [5.623, 0.865, 17.86], [3.281, 2.552, 22.163], [7.114, 0.799, 21.679], [4.61, 2.405, 16.096], [5.866, 4.301, 23.267], [3.959, 9.614, 17.698], [7.111, 4.301, 21.68], [8.266, 2.589, 20.056], [1.864, 0.802, 21.678], [9.642, 7.799, 21.876], [6.879, 7.854, 19.54], [0.552, 5.972, 19.674], [0.261, 9.499, 20.131], [6.843, 0.733, 19.552], [8.171, 8.711, 17.972], [4.392, 7.802, 21.877], [9.974, 9.547, 23.69], [1.71, 0.814, 19.61], [7.521, 2.099, 15.748], [1.725, 4.316, 19.516], [6.002, 7.29, 17.782], [2.92, 3.09, 12.19], [0.046, 7.945, 18.231], [2.31, 9.148, 13.165], [9.708, 9.48, 18.727], [5.762, 6.034, 19.938], [3.175, 4.272, 18.166], [1.903, 2.504, 15.36], [1.8, 5.003, 14.886], [10.436, 0.256, 14.936], [8.594, 0.847, 18.346], [4.13, 7.554, 14.196], [8.574, 4.013, 18.044], [9.407, 2.443, 18.364], [0.876, 4.017, 15.744], [0.48, 0.042, 17.985], [5.98, 0.765, 15.83], [9.813, 4.064, 15.061], [4.773, 4.611, 13.955], [3.768, 2.932, 14.424], [4.852, 6.086, 14.822], [7.841, 3.854, 15.059], [8.646, 0.758, 14.353], [5.358, 9.315, 16.34], [4.162, 5.856, 16.292]]}, "run_times": ["melt and quench of 2 cells with the learned potential PET-MAD, 64 runs (168 atoms): 1,994 to 5,073 s each on 4 vCPUs (AMD EPYC, Intel Xeon).", "r²SCAN relaxation, 128 runs (168 atoms): 128 to 999 s each on 16 vCPUs (AMD EPYC, Intel Xeon).", "HSE06 single point, 4 runs (168 atoms): 721 to 1,553 s each on 16 vCPUs (AMD EPYC, Intel Xeon)."]}